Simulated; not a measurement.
{"formula": "Ba8Sr2Ag", "space_group": "C2/m", "property": "Bader charges", "method": {"name": "r²SCAN, with Bader's analysis of the density", "program": "our DFT code", "known_error": "In our tests on over 100 crystals, our DFT code's and VASP's mean charges of an element differed by 0.01 e in the median, and by about 0.3 e at most, in perchlorates, where our DFT code's match a calculation with all the electrons."}, "notes": ["Sites are numbered by element in the order of the structure's list, and are given only where an element's atoms differ by 0.05 e or more.", "A range is over the atoms of one site, which the magnetic order or its distortion makes unlike.", "A Bader charge is not an oxidation state: in a salt it's usually smaller, and in an alloy it also counts how the atoms share the space.", "Our own script averages the atoms' charges, and gives any maximum of the density on a bond between two like atoms of a non-metal or metalloid to those atoms.", "Electrons between the atoms, as in an electride, count as an atom's unless the density has a maximum there.", "The remaining notes are on the crystal's structure and ground state.", "r²SCAN can give a metal moments that are too large, or that the real one lacks, and can choose the wrong order."], "caution": "The crystal's structure or ground state is in some doubt; see the notes after the results.", "values": {"mean_charges_e": {"Ba": 0.3, "Sr": -0.44, "Ag": -1.55}, "charges_of_unlike_sites_e": {"Ba1": -0.03, "Ba2": 0.47, "Ba3": {"from": 0.07, "to": 0.14}, "Ba4": 0.66, "Sr": {"from": -0.65, "to": -0.22}}, "mean_basin_volumes_Å3": {"Ba": 59.4, "Sr": 72.9, "Ag": 49.9}}, "structure": {"cell": {"a": 28.067, "b": 4.637, "c": 10.641, "beta": 104.33}, "sites": [["Ba", "4i", 0.0906, 0, 0.5921], ["Ba", "4i", 0.1204, 0, 0.024], ["Ba", "4i", 0.3119, 0, 0.6142], ["Ba", "4i", 0.4812, 0, 0.7694], ["Sr", "4i", 0.2818, 0, 0.1764], ["Ag", "2a", 0, 0, 0]], "relaxed_in": "r²SCAN", "starting_structure": "a calculated one from the Alexandria database"}, "ground_state": {"method": "r²SCAN", "program": "our DFT code", "energy_above_hull_meV_per_atom": 7, "magnetic_order": "ferromagnetic", "kind_of_order_is_decided_in_this_method": false}, "notes_on_the_results": {"notes": ["The remaining notes are on the crystal's structure and ground state.", "The crystal's relaxation moved far from the starting structure.", "The magnetic order is undecided, since a rougher run with opposed spins, which are slight within the atomic spheres, ended near or below parallel spins and wasn't followed up.", "In its magnetic order, a distortion shifts atoms by up to 0.04 Å, which is averaged out in the structure that is given."]}, "run_times": {"this_property": ["Our DFT code, r²SCAN single point with Bader charges, with its SCF unconverged (22 atoms, 84 k-points, spin-polarised): 22 min on 16 vCPUs (AMD EPYC).", "Our DFT code, r²SCAN single point with Bader charges (22 atoms, 84 k-points, spin-polarised): 36 min on 32 vCPUs (AMD EPYC).", "Together these used 25 vCPU-hours."]}}